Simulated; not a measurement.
{"formula": "PbFe4As10O22", "space_group": "P-1", "property": "magnetic ground state among collinear orders", "method": {"name": "r²SCAN+U+rVV10 (U = 2.5 eV on Fe)", "program": "dft", "known_error": "On oxides and halides with a U in our tests, it told rightly whether a magnet has a net moment or is an antiferromagnet in 158 of 184, missed measured ordered moments by 0.3 μB on average, and gave an order to 10 of 11 that really have none. Its competing phases and elements may have used any of our builds. Put on one zero, their energies agreed within 0.13 meV per atom in nine of ten, but about one magnetic run in fifty ended in another state."}, "notes": ["The moments are spins alone, and a site's is that within a sphere whose radius is about 0.4 of its atom's shortest bond.", "A label such as Fe1 counts that element's sites, in the structure's order.", "The values with spin–orbit coupling rest on a further run, with no atom moved and the spins started along c. All the others leave it out.", "In our tests on oxides, the gap in r²SCAN with a U missed measured ones by 0.5 eV on average, and was about as often too wide as too narrow."], "caution": "Some of these results are doubtful; see the notes after them.", "values": {"magnetic_order": "antiferromagnetic", "kind_of_order_is_decided_in_this_method": true, "net_moment_μB_per_formula_unit": 0.0, "site_moments_μB": {"Fe1": [3.95, -3.95], "Fe2": [3.96, -3.96], "Fe3": [3.97, -3.97], "Fe4": [4.02, -4.02], "O1": [0.11, -0.11], "O4": [0.1, -0.1], "O8": [0.11, -0.11], "O11": [0.1, -0.1]}, "with_spin_orbit": {"sizes_of_spin_moments_μB": {"Fe": 3.97}}, "without_it_on_the_same_k_points": {"sizes_of_spin_moments_μB": {"Fe": 3.97}}, "list_of_orders": [{"order": "the ground state's order (spins opposed in all of the Fe1–Fe3 pairs at 3.07 Å, all of the Fe2–Fe3 pairs at 3.08 Å, all of the Fe1–Fe1 pairs at 5.56 Å and none of the Fe1–Fe4 pairs at 8.52 Å)", "energy_meV_per_magnetic_atom": -15.5}, {"order": "spins opposed in all of the Fe1–Fe3 pairs at 3.07 Å, all of the Fe2–Fe3 pairs at 3.08 Å, all of the Fe1–Fe1 pairs at 5.56 Å and all of the Fe1–Fe4 pairs at 8.52 Å", "energy_meV_per_magnetic_atom": -15.5}, {"order": "spins opposed in all of the Fe1–Fe3 pairs at 3.07 Å, all of the Fe2–Fe3 pairs at 3.08 Å, none of the Fe1–Fe1 pairs at 5.56 Å and all of the Fe1–Fe4 pairs at 8.52 Å", "energy_meV_per_magnetic_atom": -15.1}, {"order": "parallel spins", "energy_meV_per_magnetic_atom": 0}]}, "structure": {"cell": {"a": 9.807, "b": 10.39, "c": 11.892, "alpha": 82.3, "beta": 66.5, "gamma": 79.77}, "sites": [["Pb", "2i", 0.0114, 0.2563, 0.4824], ["Fe", "2i", 0.2118, 0.9847, 0.262], ["Fe", "2i", 0.2429, 0.5189, 0.2745], ["Fe", "2i", 0.3306, 0.249, 0.1645], ["Fe", "2i", 0.3979, 0.7526, 0.0934], ["As", "2i", 0.0031, 0.4476, 0.173], ["As", "2i", 0.0253, 0.7711, 0.2096], ["As", "2i", 0.0701, 0.1683, 0.068], ["As", "2i", 0.141, 0.9536, 0.6768], ["As", "2i", 0.2902, 0.4636, 0.5294], ["As", "2i", 0.3195, 0.5044, 0.9608], ["As", "2i", 0.379, 0.7365, 0.3784], ["As", "2i", 0.3981, 0.0126, 0.8791], ["As", "2i", 0.4084, 0.0604, 0.4024], ["As", "2i", 0.4547, 0.6738, 0.6956], ["O", "2i", 0.0097, 0.0647, 0.3592], ["O", "2i", 0.0507, 0.7037, 0.8336], ["O", "2i", 0.0491, 0.9503, 0.845], ["O", "2i", 0.0613, 0.6482, 0.3148], ["O", "2i", 0.1064, 0.1325, 0.6625], ["O", "2i", 0.1317, 0.4667, 0.0157], ["O", "2i", 0.1431, 0.3834, 0.2361], ["O", "2i", 0.1819, 0.4506, 0.4465], ["O", "2i", 0.1894, 0.8514, 0.1655], ["O", "2i", 0.2135, 0.1328, 0.1297], ["O", "2i", 0.2217, 0.8566, 0.3963], ["O", "2i", 0.2618, 0.6422, 0.5144], ["O", "2i", 0.2915, 0.1226, 0.3184], ["O", "2i", 0.3043, 0.591, 0.0858], ["O", "2i", 0.374, 0.6533, 0.257], ["O", "2i", 0.3979, 0.3433, 0.9975], ["O", "2i", 0.4132, 0.3666, 0.2321], ["O", "2i", 0.4207, 0.9818, 0.7266], ["O", "2i", 0.4384, 0.9106, 0.1597], ["O", "2i", 0.4453, 0.2122, 0.4272], ["O", "2i", 0.463, 0.8496, 0.9234], ["O", "2i", 0.4766, 0.4557, 0.4044]], "relaxed_in": "r²SCAN+U+rVV10 (U = 2.5 eV on Fe)", "starting_structure": "a measured one from the Crystallography Open Database"}, "ground_state": {"method": "r²SCAN+U+rVV10", "program": "dft", "energy_above_hull_meV_per_atom": 0}, "notes_on_the_results": {"notes": ["By their coarse meshes of k-points, the list's energies can be several meV off.", "Spins are opposed in all of the Fe1–Fe3 pairs at 3.07 Å and in all of the Fe2–Fe3 pairs at 3.09 Å.", "This is the lowest state found from 48 collinear starts. The list's distances and energies, per Fe, are from rougher runs with fewer k-points, on the structure relaxed from parallel spins. With the two compared states relaxed and with the full k-points, this state lies 17.2 meV per Fe below parallel spins. The list leaves out further states, from −15.1 up."]}}